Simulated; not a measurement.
{"material": "amorphous MgO on SiGe", "family": "amorphous insulators on silicon, germanium and other cubic channels", "design": {"channel": "SiGe", "host": "Mg", "guest": null, "share": 0.3, "nitrogen": 0}, "what": "one periodic stack of amorphous MgO and SiGe(001), with two interfaces", "formula": "Mg76Ge44O92Si44", "method": "A stack is periodic, with two abrupt interfaces on SiGe(001), and has no native oxide, interlayer, hydrogen or fixed charge. The insulator has just enough extra anions to take the electrons of the faces' cut bonds. The channel is an unstrained, ordered cell of eight atoms, and not a random alloy. The insulator was melted and quenched between the faces by the learned potential PET-MAD, with every mass set to 25 u, under restraints that keep the channel whole, its back bonds free of anions, the anions apart and the film unpolarised. Then r²SCAN relaxed it for up to about eight steps at one k-point, with the channel's inner planes held, and lined up the two sides by the potentials at their atoms. The insulator's edges are medians over 6 cells of the glass alone, which PET-MAD quenched and r²SCAN relaxed. They are from PBE0 with 1/ε∞ of exact exchange, in one snapshot of PET-MAD's zero-point and 300 K vibrations. The channel's edges are HSE06's at r²SCAN's lattice, with the valence edge raised as spin–orbit coupling raises r²SCAN's. The code is our DFT code, but for the channel's lattice and spin–orbit shift and the glass's ε∞, which are VASP's.", "check_against_measurements": {"summary": "This method failed its check, against internal photoemission from one group on 12 channels and photoemission from seven groups on silicon. Between channels, a change in the insulator's conduction edge over the channel's valence edge was 0.68 eV off (root mean square), where 0.5 was allowed and predicting no change gives 0.70. A change of insulator was 0.69 eV off for electrons, against 0.64, and 0.87 for holes, against 0.92. Without silica, both were about twice as far off as predicting no change. Against internal photoemission, the conduction edges of insulators other than silica lay 0.5 eV too low on silicon, on average, and 0.5 eV too high on germanium. Barriers for holes were 0.7 eV too high on average, and Al₂O₃'s and HfO₂'s on silicon 0.9 to 2.3 eV too high. Nine of the alloy channels weren't compared, SiGe among them. The channel's gap, which the barrier for electrons subtracts, is unchecked, as are the density, the permittivity and the bonds.", "properties": {}}, "caveats": ["The potential feels no long-range field, and it sets where the ions near the interface end up, and so the interface's dipole. Melting eight pairs again in r²SCAN moved their mean barriers by up to 0.7 eV, and the standard errors leave that out.", "A stack has a gap if r²SCAN gives it over 0.3 eV at its one k-point. The others are averaged in, and the mean is unsound if they are the majority.", "By our own rule, a cell is partly crystallised if its cations' strongest Bragg peak is over half a perfect crystal's. Glassy ones have 0.15 to 0.4 of it, and some lie between.", "The hybrid's gaps of these glasses can miss those of real films by about 2 eV either way. Silica's is 9.9 eV against a measured 8.9 (Afanas'ev and Stesmans, 2000)."], "this_stack": {"electron_barrier_ev": 1.854, "hole_barrier_ev": 2.926, "r2scan_gap_at_one_k_point_ev": 0.812}, "mean_of_all_stacks": {"electron_barrier_ev": 1.804, "hole_barrier_ev": 2.976, "percent_with_a_gap": 90.0}, "partly_crystallised": false, "strongest_bragg_peak_of_the_cations": 0.247, "mean_atom_of_the_channel_faces": {"bonds_to_insulator_anions": 2.062, "bonds_to_insulator_cations": 0.188, "bonds_along_the_face": 0.0, "share_with_under_four_bonds": 0.0}, "largest_force_left_ev_angstrom": 0.084, "quench_ps": 15.0, "structure_from_learned_potential": {"lattice_angstrom": [[11.106, 0.0, 0.0], [0.0, 11.106, 0.0], [0.0, 0.0, 31.673]], "sites_fractional": [["Si", 0.0251, 0.0252, 0.4432], ["Ge", 0.2245, 0.253, 0.4301], ["Si", 0.0082, 0.5521, 0.4594], ["Ge", 0.2513, 0.7263, 0.4346], ["Si", 0.5234, 0.0042, 0.4407], ["Ge", 0.7318, 0.2187, 0.4381], ["Si", 0.5276, 0.5303, 0.4419], ["Ge", 0.7357, 0.7487, 0.4353], ["Si", 0.1015, 0.3922, 0.3916], ["Ge", 0.3797, 0.1214, 0.3984], ["Si", 0.1273, 0.8797, 0.3992], ["Ge", 0.3857, 0.6108, 0.3916], ["Si", 0.6229, 0.3772, 0.3996], ["Ge", 0.8816, 0.1154, 0.3938], ["Si", 0.6184, 0.8784, 0.3912], ["Ge", 0.8881, 0.6193, 0.4002], ["Si", 0.0018, 0.2496, 0.35], ["Ge", 0.25, 0.001, 0.3524], ["Si", 0.0049, 0.7524, 0.354], ["Ge", 0.2443, 0.4943, 0.3491], ["Si", 0.5023, 0.2513, 0.3534], ["Ge", 0.7481, 0.9999, 0.3494], ["Si", 0.5009, 0.748, 0.3497], ["Ge", 0.7507, 0.4991, 0.3539], ["Si", 0.1223, 0.125, 0.3068], ["Ge", 0.3778, 0.375, 0.3068], ["Si", 0.1223, 0.625, 0.3068], ["Ge", 0.3778, 0.875, 0.3068], ["Si", 0.6223, 0.125, 0.3068], ["Ge", 0.8778, 0.375, 0.3068], ["Si", 0.6223, 0.625, 0.3068], ["Ge", 0.8778, 0.875, 0.3068], ["Si", 0.0027, 0.0, 0.263], ["Ge", 0.2472, 0.25, 0.263], ["Si", 0.0027, 0.5, 0.263], ["Ge", 0.2472, 0.75, 0.263], ["Si", 0.5027, 0.0, 0.263], ["Ge", 0.7472, 0.25, 0.263], ["Si", 0.5027, 0.5, 0.263], ["Ge", 0.7472, 0.75, 0.263], ["Si", 0.1223, 0.375, 0.2192], ["Ge", 0.3778, 0.125, 0.2192], ["Si", 0.1223, 0.875, 0.2192], ["Ge", 0.3778, 0.625, 0.2192], ["Si", 0.6223, 0.375, 0.2192], ["Ge", 0.8778, 0.125, 0.2192], ["Si", 0.6223, 0.875, 0.2192], ["Ge", 0.8778, 0.625, 0.2192], ["Si", 0.0027, 0.25, 0.1753], ["Ge", 0.2472, 0.0, 0.1753], ["Si", 0.0027, 0.75, 0.1753], ["Ge", 0.2472, 0.5, 0.1753], ["Si", 0.5027, 0.25, 0.1753], ["Ge", 0.7472, 0.0, 0.1753], ["Si", 0.5027, 0.75, 0.1753], ["Ge", 0.7472, 0.5, 0.1753], ["Si", 0.1223, 0.125, 0.1315], ["Ge", 0.3778, 0.375, 0.1315], ["Si", 0.1223, 0.625, 0.1315], ["Ge", 0.3778, 0.875, 0.1315], ["Si", 0.6223, 0.125, 0.1315], ["Ge", 0.8778, 0.375, 0.1315], ["Si", 0.6223, 0.625, 0.1315], ["Ge", 0.8778, 0.875, 0.1315], ["Si", 0.0036, 0.9974, 0.0863], ["Ge", 0.2459, 0.2524, 0.0867], ["Si", 0.0021, 0.5039, 0.0863], ["Ge", 0.2462, 0.7508, 0.0873], ["Si", 0.4998, 0.0045, 0.0904], ["Ge", 0.7512, 0.2442, 0.0888], ["Si", 0.5043, 0.4989, 0.0882], ["Ge", 0.7514, 0.7467, 0.0858], ["Si", 0.1229, 0.379, 0.0426], ["Ge", 0.386, 0.1326, 0.045], ["Si", 0.118, 0.8712, 0.0407], ["Ge", 0.3846, 0.6282, 0.046], ["Si", 0.6249, 0.3693, 0.0472], ["Ge", 0.8838, 0.1258, 0.0433], ["Si", 0.6192, 0.8817, 0.049], ["Ge", 0.8855, 0.6286, 0.0381], ["Si", 0.9833, 0.272, 0.0005], ["Ge", 0.268, 0.9926, 0.004], ["Si", 0.0331, 0.7281, 0.9912], ["Ge", 0.2487, 0.5169, 0.0011], ["Si", 0.5265, 0.2361, 0.0005], ["Ge", 0.7288, 0.016, 0.0044], ["Si", 0.4858, 0.7781, 0.0057], ["Ge", 0.7597, 0.4754, 0.0019], ["Mg", 0.5472, 0.0848, 0.5276], ["Mg", 0.6461, 0.7748, 0.7696], ["Mg", 0.1266, 0.7357, 0.6686], ["O", 0.5118, 0.2169, 0.7244], ["O", 0.0279, 0.3005, 0.8602], ["Mg", 0.7555, 0.9828, 0.8127], ["Mg", 0.7844, 0.9802, 0.6036], ["Mg", 0.9218, 0.1281, 0.7583], ["O", 0.9751, 0.9967, 0.4901], ["O", 0.4302, 0.7235, 0.6419], ["O", 0.3318, 0.495, 0.9548], ["O", 0.3679, 0.4206, 0.6536], ["O", 0.6941, 0.6283, 0.6451], ["Mg", 0.7699, 0.5482, 0.6952], ["Mg", 0.3317, 0.5886, 0.6681], ["O", 0.0695, 0.0837, 0.7937], ["Mg", 0.5137, 0.3785, 0.6922], ["Mg", 0.5112, 0.3032, 0.8523], ["Mg", 0.3798, 0.1579, 0.9172], ["Mg", 0.8204, 0.7498, 0.6222], ["Mg", 0.9756, 0.1416, 0.8436], ["O", 0.1467, 0.8508, 0.8229], ["O", 0.0216, 0.3002, 0.5454], ["Mg", 0.4772, 0.1354, 0.6702], ["O", 0.8688, 0.8859, 0.6571], ["O", 0.1396, 0.6182, 0.4544], ["Mg", 0.2095, 0.3929, 0.7657], ["O", 0.4092, 0.0217, 0.5617], ["O", 0.483, 0.8494, 0.8805], ["O", 0.5992, 0.9407, 0.7925], ["Mg", 0.6482, 0.2194, 0.9192], ["O", 0.4523, 0.7608, 0.5553], ["O", 0.1237, 0.0765, 0.5907], ["Mg", 0.6643, 0.4938, 0.7817], ["Mg", 0.8268, 0.7817, 0.8631], ["O", 0.7116, 0.0555, 0.5495], ["Mg", 0.8465, 0.7067, 0.538], ["O", 0.2248, 0.534, 0.5421], ["O", 0.2644, 0.2221, 0.768], ["Mg", 0.4003, 0.5297, 0.8214], ["Mg", 0.0827, 0.8451, 0.8832], ["O", 0.2526, 0.6835, 0.714], ["O", 0.9816, 0.6458, 0.6822], ["O", 0.7605, 0.9445, 0.957], ["Mg", 0.1396, 0.6541, 0.8279], ["Mg", 0.2902, 0.6022, 0.9066], ["Mg", 0.5486, 0.6897, 0.8596], ["O", 0.5232, 0.1449, 0.8826], ["O", 0.0995, 0.3597, 0.6285], ["Mg", 0.0162, 0.5254, 0.6366], ["O", 0.634, 0.377, 0.8882], ["Mg", 0.0593, 0.9335, 0.5624], ["O", 0.6568, 0.8457, 0.6109], ["O", 0.3114, 0.1608, 0.6478], ["O", 0.8219, 0.1514, 0.8084], ["Mg", 0.5941, 0.7642, 0.5135], ["O", 0.6068, 0.3193, 0.8006], ["Mg", 0.3776, 0.8492, 0.9303], ["Mg", 0.4979, 0.9171, 0.6023], ["Mg", 0.8995, 0.7955, 0.7137], ["O", 0.9936, 0.7673, 0.9446], ["Mg", 0.9315, 0.4593, 0.542], ["O", 0.28, 0.9443, 0.7347], ["O", 0.1029, 0.1513, 0.4533], ["O", 0.3125, 0.6886, 0.8051], ["Mg", 0.3571, 0.8545, 0.6862], ["O", 0.0413, 0.2196, 0.9573], ["Mg", 0.0174, 0.2177, 0.5991], ["O", 0.1895, 0.8219, 0.5515], ["O", 0.8125, 0.1988, 0.8979], ["Mg", 0.6489, 0.8385, 0.9191], ["O", 0.4874, 0.5072, 0.5754], ["Mg", 0.4149, 0.3325, 0.5146], ["O", 0.9073, 0.4823, 0.903], ["Mg", 0.733, 0.2343, 0.5451], ["O", 0.3696, 0.9971, 0.8192], ["Mg", 0.3172, 0.8397, 0.8435], ["Mg", 0.4708, 0.3459, 0.6018], ["O", 0.9662, 0.6236, 0.5036], ["O", 0.8341, 0.8256, 0.8047], ["O", 0.1283, 0.6159, 0.9797], ["O", 0.3857, 0.4687, 0.7532], ["O", 0.3669, 0.8649, 0.9947], ["Mg", 0.1744, 0.3709, 0.5238], ["Mg", 0.7399, 0.5226, 0.8998], ["O", 0.484, 0.4866, 0.4892], ["O", 0.0341, 0.7389, 0.7583], ["Mg", 0.9796, 0.4634, 0.8416], ["O", 0.7343, 0.9382, 0.8736], ["Mg", 0.91, 0.0472, 0.6803], ["Mg", 0.4279, 0.2973, 0.7717], ["O", 0.2777, 0.3061, 0.479], ["O", 0.8063, 0.2419, 0.4866], ["O", 0.1924, 0.612, 0.6284], ["Mg", 0.0001, 0.8969, 0.7889], ["O", 0.8736, 0.3606, 0.9833], ["O", 0.1569, 0.5264, 0.878], ["Mg", 0.7747, 0.505, 0.6091], ["O", 0.3563, 0.3609, 0.8318], ["Mg", 0.9797, 0.2452, 0.4894], ["Mg", 0.1474, 0.6775, 0.5187], ["Mg", 0.1777, 0.0412, 0.6497], ["Mg", 0.2088, 0.798, 0.7631], ["O", 0.4454, 0.5634, 0.8819], ["O", 0.2754, 0.0327, 0.9486], ["O", 0.9186, 0.965, 0.7372], ["O", 0.6611, 0.4311, 0.7226], ["O", 0.4902, 0.9622, 0.6626], ["O", 0.6183, 0.1089, 0.4584], ["O", 0.0098, 0.0113, 0.8893], ["Mg", 0.1763, 0.0905, 0.7408], ["O", 0.774, 0.6764, 0.7394], ["Mg", 0.5622, 0.665, 0.5982], ["O", 0.6325, 0.1415, 0.9826], ["Mg", 0.5286, 0.9938, 0.8485], ["Mg", 0.7591, 0.2647, 0.6552], ["O", 0.6115, 0.6487, 0.4557], ["O", 0.7699, 0.3999, 0.5601], ["Mg", 0.2777, 0.7575, 0.6024], ["O", 0.0907, 0.5116, 0.7924], ["Mg", 0.2921, 0.1415, 0.5847], ["O", 0.8614, 0.1425, 0.6247], ["Mg", 0.8421, 0.0276, 0.9099], ["Mg", 0.4443, 0.9565, 0.7631], ["Mg", 0.7572, 0.3025, 0.8391], ["O", 0.9841, 0.7001, 0.8596], ["Mg", 0.3492, 0.8791, 0.5242], ["Mg", 0.5054, 0.4638, 0.9314], ["O", 0.3124, 0.311, 0.5664], ["O", 0.0753, 0.1383, 0.6903], ["O", 0.2451, 0.776, 0.9001], ["Mg", 0.0225, 0.6074, 0.9117], ["O", 0.7545, 0.814, 0.4874], ["O", 0.214, 0.8706, 0.6466], ["Mg", 0.2016, 0.3531, 0.8656], ["Mg", 0.3884, 0.5987, 0.5311], ["Mg", 0.2438, 0.4566, 0.6001], ["O", 0.9142, 0.5987, 0.5889], ["O", 0.4745, 0.2829, 0.9552], ["Mg", 0.5847, 0.8001, 0.6698], ["Mg", 0.9351, 0.3159, 0.9152], ["Mg", 0.8875, 0.6572, 0.7896], ["O", 0.8591, 0.4196, 0.6569], ["O", 0.0162, 0.4183, 0.4793], ["O", 0.5032, 0.79, 0.728], ["O", 0.5838, 0.2735, 0.6431], ["Mg", 0.2279, 0.3087, 0.6706], ["O", 0.1204, 0.4063, 0.7123], ["O", 0.8322, 0.2112, 0.7122], ["O", 0.6678, 0.507, 0.9588], ["O", 0.4928, 0.9363, 0.4854], ["Mg", 0.6234, 0.4742, 0.5366], ["Mg", 0.8203, 0.9581, 0.5153], ["Mg", 0.678, 0.259, 0.7455], ["O", 0.8912, 0.867, 0.5647], ["Mg", 0.9862, 0.3116, 0.6872], ["Mg", 0.085, 0.5785, 0.7323], ["O", 0.2414, 0.1843, 0.8814], ["O", 0.7013, 0.6898, 0.8887], ["O", 0.8174, 0.4851, 0.815], ["O", 0.5301, 0.7602, 0.9582], ["Mg", 0.1291, 0.1078, 0.9199], ["O", 0.3145, 0.7364, 0.4859], ["Mg", 0.2435, 0.1189, 0.8212], ["O", 0.5571, 0.2652, 0.5383], ["O", 0.6821, 0.6419, 0.5476], ["O", 0.5577, 0.6301, 0.7998], ["Mg", 0.4147, 0.6499, 0.7535]]}, "structure_after_r2scan": {"lattice_angstrom": [[11.106, 0.0, 0.0], [0.0, 11.106, 0.0], [0.0, 0.0, 31.673]], "sites_fractional": [["Si", 0.017, 0.0338, 0.4367], ["Ge", 0.223, 0.2567, 0.4286], ["Si", 0.0055, 0.5442, 0.4581], ["Ge", 0.245, 0.7262, 0.4358], ["Si", 0.5172, 0.0129, 0.439], ["Ge", 0.7303, 0.2242, 0.4352], ["Si", 0.5221, 0.5311, 0.4402], ["Ge", 0.7301, 0.7502, 0.4345], ["Si", 0.0991, 0.3962, 0.3912], ["Ge", 0.3754, 0.1267, 0.3967], ["Si", 0.1239, 0.8784, 0.399], ["Ge", 0.3793, 0.6153, 0.3916], ["Si", 0.6202, 0.3791, 0.3981], ["Ge", 0.8772, 0.1241, 0.3893], ["Si", 0.6131, 0.8804, 0.3913], ["Ge", 0.8833, 0.621, 0.4011], ["Si", 0.0044, 0.2535, 0.3484], ["Ge", 0.2481, 0.9997, 0.3518], ["Si", 0.0025, 0.7502, 0.3538], ["Ge", 0.2436, 0.4941, 0.3486], ["Si", 0.5011, 0.2519, 0.3521], ["Ge", 0.7452, 0.998, 0.3486], ["Si", 0.4993, 0.7479, 0.3493], ["Ge", 0.7506, 0.5004, 0.3534], ["Si", 0.1223, 0.125, 0.3068], ["Ge", 0.3778, 0.375, 0.3068], ["Si", 0.1223, 0.625, 0.3068], ["Ge", 0.3778, 0.875, 0.3068], ["Si", 0.6223, 0.125, 0.3068], ["Ge", 0.8778, 0.375, 0.3068], ["Si", 0.6223, 0.625, 0.3068], ["Ge", 0.8778, 0.875, 0.3068], ["Si", 0.0027, 0.0, 0.263], ["Ge", 0.2472, 0.25, 0.263], ["Si", 0.0027, 0.5, 0.263], ["Ge", 0.2472, 0.75, 0.263], ["Si", 0.5027, 0.0, 0.263], ["Ge", 0.7472, 0.25, 0.263], ["Si", 0.5027, 0.5, 0.263], ["Ge", 0.7472, 0.75, 0.263], ["Si", 0.1223, 0.375, 0.2192], ["Ge", 0.3778, 0.125, 0.2192], ["Si", 0.1223, 0.875, 0.2192], ["Ge", 0.3778, 0.625, 0.2192], ["Si", 0.6223, 0.375, 0.2192], ["Ge", 0.8778, 0.125, 0.2192], ["Si", 0.6223, 0.875, 0.2192], ["Ge", 0.8778, 0.625, 0.2192], ["Si", 0.0027, 0.25, 0.1753], ["Ge", 0.2472, 0.0, 0.1753], ["Si", 0.0027, 0.75, 0.1753], ["Ge", 0.2472, 0.5, 0.1753], ["Si", 0.5027, 0.25, 0.1753], ["Ge", 0.7472, 0.0, 0.1753], ["Si", 0.5027, 0.75, 0.1753], ["Ge", 0.7472, 0.5, 0.1753], ["Si", 0.1223, 0.125, 0.1315], ["Ge", 0.3778, 0.375, 0.1315], ["Si", 0.1223, 0.625, 0.1315], ["Ge", 0.3778, 0.875, 0.1315], ["Si", 0.6223, 0.125, 0.1315], ["Ge", 0.8778, 0.375, 0.1315], ["Si", 0.6223, 0.625, 0.1315], ["Ge", 0.8778, 0.875, 0.1315], ["Si", 0.0016, 0.9982, 0.0863], ["Ge", 0.2447, 0.253, 0.087], ["Si", 0.0007, 0.5043, 0.0861], ["Ge", 0.2459, 0.7518, 0.0873], ["Si", 0.4993, 0.0044, 0.0903], ["Ge", 0.7498, 0.2448, 0.0887], ["Si", 0.5027, 0.4998, 0.0887], ["Ge", 0.7509, 0.7474, 0.0859], ["Si", 0.1204, 0.3778, 0.0423], ["Ge", 0.3833, 0.1321, 0.0451], ["Si", 0.116, 0.8715, 0.0404], ["Ge", 0.384, 0.6282, 0.0457], ["Si", 0.6213, 0.3697, 0.0473], ["Ge", 0.8809, 0.1252, 0.0425], ["Si", 0.6181, 0.8809, 0.0483], ["Ge", 0.882, 0.6284, 0.0373], ["Si", 0.9784, 0.2734, 1.0], ["Ge", 0.2664, 0.9911, 0.0045], ["Si", 0.0313, 0.7268, 0.9913], ["Ge", 0.2462, 0.5161, 0.0018], ["Si", 0.5236, 0.2356, 0.0009], ["Ge", 0.7256, 0.0157, 0.0034], ["Si", 0.4832, 0.7791, 0.0052], ["Ge", 0.7549, 0.4746, 0.0019], ["Mg", 0.5365, 0.0816, 0.5283], ["Mg", 0.6412, 0.7729, 0.7693], ["Mg", 0.1004, 0.7389, 0.6658], ["O", 0.5106, 0.2167, 0.7234], ["O", 0.0219, 0.2988, 0.8592], ["Mg", 0.7495, 0.9812, 0.81], ["Mg", 0.7756, 0.987, 0.5977], ["Mg", 0.9142, 0.1214, 0.7551], ["O", 0.9485, 0.0237, 0.4814], ["O", 0.4278, 0.7147, 0.6414], ["O", 0.3269, 0.4944, 0.9549], ["O", 0.3655, 0.4181, 0.6525], ["O", 0.6937, 0.6256, 0.6431], ["Mg", 0.7747, 0.5439, 0.6938], ["Mg", 0.3197, 0.5818, 0.6691], ["O", 0.061, 0.0776, 0.7917], ["Mg", 0.5144, 0.3746, 0.69], ["Mg", 0.5031, 0.3028, 0.8518], ["Mg", 0.3735, 0.1584, 0.9179], ["Mg", 0.8238, 0.7496, 0.6216], ["Mg", 0.9712, 0.1405, 0.8411], ["O", 0.1391, 0.848, 0.8222], ["O", 0.0126, 0.2881, 0.5445], ["Mg", 0.4754, 0.1295, 0.6705], ["O", 0.9461, 0.8548, 0.6527], ["O", 0.134, 0.6176, 0.4547], ["Mg", 0.2068, 0.3905, 0.7667], ["O", 0.4058, 0.015, 0.5644], ["O", 0.479, 0.8489, 0.8799], ["O", 0.5927, 0.9406, 0.7907], ["Mg", 0.6396, 0.222, 0.9188], ["O", 0.454, 0.7586, 0.555], ["O", 0.1205, 0.0673, 0.5965], ["Mg", 0.6571, 0.4929, 0.7802], ["Mg", 0.8189, 0.7807, 0.8612], ["O", 0.7074, 0.0549, 0.5452], ["Mg", 0.8434, 0.6995, 0.5381], ["O", 0.2188, 0.5263, 0.541], ["O", 0.263, 0.2197, 0.7692], ["Mg", 0.3927, 0.5291, 0.8217], ["Mg", 0.0756, 0.8451, 0.8823], ["O", 0.2463, 0.6832, 0.7133], ["O", 0.9701, 0.6226, 0.6843], ["O", 0.7529, 0.948, 0.9549], ["Mg", 0.1327, 0.653, 0.8272], ["Mg", 0.2815, 0.6019, 0.907], ["Mg", 0.5425, 0.6886, 0.8591], ["O", 0.5153, 0.1441, 0.8822], ["O", 0.0977, 0.3516, 0.628], ["Mg", 0.0122, 0.5143, 0.6361], ["O", 0.6234, 0.3787, 0.8879], ["Mg", 0.0587, 0.9022, 0.5885], ["O", 0.6672, 0.8579, 0.6183], ["O", 0.3118, 0.1611, 0.6488], ["O", 0.8165, 0.1495, 0.8064], ["Mg", 0.5926, 0.7555, 0.5136], ["O", 0.6, 0.3177, 0.8], ["Mg", 0.3744, 0.8448, 0.9293], ["Mg", 0.4964, 0.9104, 0.6046], ["Mg", 0.8997, 0.7837, 0.7143], ["O", 0.9897, 0.7642, 0.9447], ["Mg", 0.9248, 0.4494, 0.54], ["O", 0.2715, 0.9428, 0.7326], ["O", 0.104, 0.1512, 0.4487], ["O", 0.3058, 0.687, 0.8046], ["Mg", 0.3478, 0.8424, 0.6863], ["O", 0.0349, 0.2225, 0.9563], ["Mg", 0.0156, 0.2087, 0.5994], ["O", 0.1824, 0.8109, 0.5552], ["O", 0.8023, 0.2012, 0.8966], ["Mg", 0.6437, 0.8389, 0.9176], ["O", 0.4778, 0.4999, 0.5729], ["Mg", 0.4069, 0.3344, 0.5151], ["O", 0.899, 0.4807, 0.9019], ["Mg", 0.7241, 0.2337, 0.5405], ["O", 0.3636, 0.9933, 0.8179], ["Mg", 0.3098, 0.838, 0.8427], ["Mg", 0.465, 0.3387, 0.6012], ["O", 0.9575, 0.6135, 0.5023], ["O", 0.8255, 0.8214, 0.8026], ["O", 0.1291, 0.6178, 0.9806], ["O", 0.3793, 0.4675, 0.7537], ["O", 0.3643, 0.864, 0.9932], ["Mg", 0.1656, 0.3619, 0.5233], ["Mg", 0.7321, 0.5217, 0.8998], ["O", 0.4783, 0.4866, 0.4872], ["O", 0.029, 0.7365, 0.757], ["Mg", 0.9725, 0.4617, 0.8405], ["O", 0.7279, 0.9377, 0.8713], ["Mg", 0.9242, 0.0286, 0.6767], ["Mg", 0.426, 0.2964, 0.7704], ["O", 0.2733, 0.3026, 0.4786], ["O", 0.7986, 0.2558, 0.4838], ["O", 0.1831, 0.6056, 0.6287], ["Mg", 0.9929, 0.8939, 0.7874], ["O", 0.8683, 0.3612, 0.9831], ["O", 0.1489, 0.5262, 0.8782], ["Mg", 0.7736, 0.4999, 0.6079], ["O", 0.348, 0.3615, 0.8324], ["Mg", 0.9717, 0.2289, 0.4886], ["Mg", 0.1362, 0.6714, 0.5208], ["Mg", 0.1864, 0.0369, 0.6547], ["Mg", 0.2024, 0.7959, 0.7621], ["O", 0.4371, 0.5663, 0.8821], ["O", 0.2673, 0.0355, 0.9497], ["O", 0.9009, 0.9572, 0.734], ["O", 0.6586, 0.4309, 0.7213], ["O", 0.4792, 0.9548, 0.6642], ["O", 0.6201, 0.1116, 0.4536], ["O", 0.0028, 0.0125, 0.8884], ["Mg", 0.1736, 0.0907, 0.7421], ["O", 0.7664, 0.6756, 0.7375], ["Mg", 0.5549, 0.6504, 0.5986], ["O", 0.63, 0.1429, 0.9829], ["Mg", 0.5236, 0.9928, 0.8473], ["Mg", 0.7578, 0.2546, 0.6543], ["O", 0.6069, 0.6484, 0.4543], ["O", 0.7627, 0.3956, 0.5587], ["Mg", 0.2758, 0.7458, 0.6037], ["O", 0.0851, 0.5099, 0.7921], ["Mg", 0.2853, 0.1345, 0.5864], ["O", 0.8592, 0.1251, 0.6257], ["Mg", 0.8331, 0.0302, 0.9072], ["Mg", 0.4379, 0.9526, 0.7613], ["Mg", 0.7502, 0.3003, 0.8377], ["O", 0.9762, 0.6992, 0.8586], ["Mg", 0.3411, 0.877, 0.5266], ["Mg", 0.4993, 0.4653, 0.931], ["O", 0.3051, 0.3027, 0.5662], ["O", 0.0717, 0.1313, 0.6921], ["O", 0.2388, 0.7764, 0.8998], ["Mg", 0.0124, 0.607, 0.9104], ["O", 0.7493, 0.8106, 0.4871], ["O", 0.2087, 0.8642, 0.6442], ["Mg", 0.1944, 0.3532, 0.8661], ["Mg", 0.3801, 0.5975, 0.5295], ["Mg", 0.2388, 0.45, 0.5994], ["O", 0.9134, 0.5928, 0.5876], ["O", 0.4702, 0.2817, 0.9557], ["Mg", 0.5792, 0.7929, 0.6718], ["Mg", 0.9271, 0.3147, 0.9141], ["Mg", 0.8807, 0.6523, 0.7883], ["O", 0.8559, 0.4087, 0.6539], ["O", 0.0148, 0.4096, 0.4779], ["O", 0.4946, 0.7857, 0.7285], ["O", 0.5821, 0.267, 0.6414], ["Mg", 0.2266, 0.307, 0.6708], ["O", 0.1207, 0.4001, 0.7124], ["O", 0.8293, 0.2145, 0.7119], ["O", 0.6626, 0.5058, 0.9589], ["O", 0.4768, 0.952, 0.4836], ["Mg", 0.6172, 0.4701, 0.5356], ["Mg", 0.8223, 0.9529, 0.514], ["Mg", 0.6767, 0.2595, 0.7446], ["O", 0.8848, 0.8624, 0.5649], ["Mg", 0.9826, 0.3063, 0.6881], ["Mg", 0.0832, 0.5728, 0.7315], ["O", 0.2355, 0.1836, 0.8817], ["O", 0.6956, 0.6889, 0.8879], ["O", 0.8117, 0.4827, 0.8128], ["O", 0.5286, 0.7594, 0.9578], ["Mg", 0.1214, 0.108, 0.9198], ["O", 0.3086, 0.7361, 0.4869], ["Mg", 0.2428, 0.1189, 0.8219], ["O", 0.5494, 0.2618, 0.536], ["O", 0.6778, 0.6372, 0.5482], ["O", 0.5522, 0.6282, 0.7996], ["Mg", 0.4085, 0.6465, 0.7537]]}, "definitions": "The barrier for holes is the channel's valence edge less the insulator's, and that for electrons is the insulator's conduction edge less the channel's. By our own rule, the glass's valence edge passes over one filled level for every 20 anions, which in oxides usually puts it 0.2 to 0.7 eV under the highest, and with nitrogen can put it further. Its conduction edge passes over up to as many empty levels that are spread over fewer than ten atoms.", "run_times": ["r²SCAN and HSE06 on the channel's crystal in our DFT code (8 atoms): 40 s on 16 vCPUs (AMD EPYC).", "melt, quench and vibrations of the glass with PET-MAD, 6 runs (132 atoms): 2,167 to 2,276 s each on 4 vCPUs (AMD EPYC).", "r²SCAN relaxation of the glass in our DFT code, 6 runs (132 atoms): 111 to 925 s each on 16 vCPUs (AMD EPYC, Intel Xeon).", "levels of the glass in our DFT code, once with HSE06 and twice with dielectric-dependent PBE0, 6 runs (132 atoms): 323 to 548 s each on 16 vCPUs (AMD EPYC).", "melt and quench of the insulator on the channel with PET-MAD, 10 runs (256 atoms): 712 to 1,393 s each on 16 vCPUs (AMD EPYC, Intel Xeon).", "r²SCAN relaxation of the stack in our DFT code, 10 runs (256 atoms): 163 to 474 s each on 16 vCPUs (AMD EPYC, Intel Xeon)."]}